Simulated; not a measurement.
{"formula": "Sm2Tc2O7", "space_group": "Fd-3m", "property": "effective masses", "method": {"name": "r²SCAN without spin–orbit coupling or phonons, as the bare bands' conductivity masses, averaged over each edge's carriers at 300 K", "program": "Our DFT code and BoltzTraP2 26.3.1", "known_error": "We have no test on magnets or on bands as narrow as its holes', whose masses depend strongly on the functional, and whose real carriers often hop as small polarons."}, "notes": ["The distance to the next band is the least at one k-point, among the states within 0.1 eV of the edge.", "The masses are averaged over magnetic domains.", "Real 4f levels, which are left out, can lie within the gap, and then take the place of a band edge.", "The moments are held in their order, which a real crystal may have lost at 300 K. Another order, even of nearly the same energy, can halve or double a heavy mass.", "The remaining notes are on the crystal's structure and ground state.", "Sm is calculated as trivalent, with its 4f electrons held in the core, so their moment and levels are left out. Its PAW file is pslibrary's, regenerated with an added f projector that was set by agreement with VASP.", "Sm's empty 4f level may really lie below the conduction band, and narrow the gap.", "r²SCAN can choose the wrong magnetic order, or give one to a crystal that really has none."], "caution": "Some of these results are doubtful; see the notes after them.", "structure": {"origin_choice": 2, "cell": {"a": 10.357}, "sites": [["Sm", "16c", 0, 0, 0], ["Tc", "16d", 0.5, 0.5, 0.5], ["O", "8a", 0.125, 0.125, 0.125], ["O", "48f", 0.4174, 0.125, 0.125]], "relaxed_in": "r²SCAN", "starting_structure": "a calculated one from the Materials Project"}, "values": {"electron_mass_mₑ": 2.8, "electron_density_of_states_mass_mₑ": 4.2, "effective_density_of_conduction_states_at_300_K_per_cm3": 2.1e+20, "distance_to_the_next_conduction_band_of_its_spin_eV": 0.0, "hole_mass_mₑ": 4.0, "hole_density_of_states_mass_mₑ": 3.8, "effective_density_of_valence_states_at_300_K_per_cm3": 1.8e+20, "distance_to_the_next_valence_band_of_its_spin_eV": 0.0}, "ground_state": {"method": "r²SCAN", "program": "our DFT code", "energy_above_hull_meV_per_atom": 0, "magnetic_order_without_4f_moments": "antiferromagnetic"}, "notes_on_the_results": {"notes": ["Two bands of one spin meet at the conduction bottom.", "The gap of these bands, 1.49 eV, is well under HSE06's, 2.84, so their edges may be other states than the real ones, or have other shapes.", "The magnetic cell is twice as large as the crystal's primitive cell. That folds the bands, so the next band can be the same one, brought from another wavevector.", "The remaining notes are on the crystal's structure and ground state.", "In its magnetic order, a distortion shifts atoms by up to 0.02 Å, which is averaged out in the structure that is given.", "Without a U, the gap in r²SCAN of a compound with moments on an open d shell can be several times too narrow."]}, "run_times": {"this_property": ["Our DFT code, r²SCAN single point with band energies, 9 runs (44 atoms, 72 k-points, spin-polarised): from 27 s (bands at 6 k-points) to 5.8 min (bands at 160 k-points) on 16 vCPUs, summing to 21 min.", "BoltzTraP2, band interpolation and Boltzmann transport (44 atoms, 26 bands, 262 irreducible k-points): 13 s on 4 vCPUs (AMD EPYC).", "Together these used 5.7 vCPU-hours."]}}